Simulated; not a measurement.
{"formula": "Hg3UTe2Br6", "space_group": "C2/m", "property": "Bader charges", "method": {"name": "r²SCAN+U (U = 1 eV on uranium), with Bader's analysis of the density", "program": "our DFT code", "known_error": "In our tests on over 100 crystals, our DFT code's and VASP's mean charges of an element differed by 0.01 e in the median, and by about 0.3 e at most, in perchlorates, where our DFT code's match a calculation with all the electrons."}, "notes": ["A Bader charge is not an oxidation state: in a salt it's usually smaller, and in an alloy it also counts how the atoms share the space.", "Our own script averages the atoms' charges, and gives any maximum of the density on a bond between two like atoms of a non-metal or metalloid to those atoms.", "The values leave out spin–orbit coupling.", "The remaining notes are on the crystal's structure and ground state.", "The ground state's moments on uranium are the spins alone, without the orbital moments that spin–orbit coupling brings. The real moments on uranium, and their order, may be quite different, or they may vanish.", "In our tests on UO₂, CeO₂ and CeF₃, the gap in r²SCAN+U was about 1 to 3 eV too narrow (against the measured gaps in Chen and Kaltsoyannis, J. Phys. Chem. C 126, 11426, 2022; Lukens et al., Chemical Science, 2023; and Itoh et al., Journal of Luminescence, 2009).", "With spin–orbit coupling a gap in r²SCAN+U is usually too narrow, so it needn't be nearer the real one than the gap without.", "r²SCAN+U can choose the wrong magnetic order, or give one to a crystal that really has none."], "caution": "The crystal's structure or ground state is in some doubt; see the notes after the results.", "structure": {"cell": {"a": 16.521, "b": 8.022, "c": 7.162, "beta": 115.43}, "sites": [["Hg", "2a", 0, 0, 0], ["Hg", "4e", 0.25, 0.25, 0], ["U", "2d", 0, 0.5, 0.5], ["Te", "4i", 0.1827, 0, 0.15], ["Br", "4i", 0.4061, 0, 0.0623], ["Br", "8j", 0.1119, 0.2502, 0.4804]], "relaxed_in": "r²SCAN+U (U = 1 eV on uranium)", "starting_structure": "a calculated one from the Alexandria database"}, "values": {"mean_charges_e": {"Hg": 0.35, "U": 2.25, "Te": 0.16, "Br": -0.61}, "mean_basin_volumes_Å3": {"Hg": 30.1, "U": 20.1, "Te": 36.2, "Br": 39.1}}, "ground_state": {"method": "r²SCAN+U", "program": "our DFT code", "energy_above_hull_meV_per_atom": 32, "magnetic_order": "ferromagnetic", "kind_of_order_is_decided_in_this_method": false}, "notes_on_the_results": {"notes": ["The basins leave out 3% of the cell, where the density is under 0.001 electrons per bohr³.", "The remaining notes are on the crystal's structure and ground state.", "The magnetic order is undecided, since the lowest states are too close to rank with confidence. The spins lie 7.2 Å or more apart and hardly couple, so they would be paramagnetic at all but the lowest temperatures.", "The gap depends on the order: in r²SCAN+U and on the same k-points, another state, with opposed spins and no net moment, has a gap that is 0.09 eV wider."]}, "run_times": {"this_property": ["Our DFT code, r²SCAN+U single point with Bader charges (12 atoms, 128 k-points, spin-polarised): 2.0 min on 16 vCPUs (Intel Xeon)."]}}